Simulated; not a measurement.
{"subject": "Diffusion of one Co adatom on bare TiN(111), ending in Ti", "series": ["Adatoms on bare TiN(111), ending in Ti, in which the adatom changes", "Co adatoms on bare faces of compounds and semiconductors, in which the substrate changes"], "substrate": "The cell has Ti₄₈N₃₆O₁₂ and one adatom, in 10.35 × 10.35 Å at 120°, and is 23.7 Å high. The slab was cut from the bulk crystal, with 7 atomic layers, of which 4 are Ti. The lowest 3 are held at the bulk's places. A held layer of O covers its back. Its lattice constants are r²SCAN+rVV10's. This slab's lowest state is magnetic in r²SCAN+rVV10, and more weakly so in RPBE, which wasn't checked against a measurement. In rev-vdW-DF2 the slab's moments of over 0.3 μB are all parallel. The clean slab was relaxed in each semilocal method, also from one random shake, which found nothing lower by over 0.02 eV.", "method": {"rev-vdW-DF2": "Plane-wave PAW in the DFT code, with a cutoff of 510 eV (the middle of a smooth one), 3 × 3 k-points centred on Γ, Gaussian smearing of 0.15 eV extrapolated to zero, and a dipole correction. Spin is collinear, with a free moment. Each site and saddle is converged to 0.03 eV/Å on DFT's own forces, and each saddle's DFT curvature along its path is negative or nearly zero, unless a doubt says otherwise. Forces had an SCF tolerance of 1e-6 eV an atom, which is looser than the default. Each energy had the default, and the program's search for lower electronic states. In a magnetic slab that search keeps the order of the slab's moments.", "r²SCAN+rVV10": "Converged in the same way in the same cell, with a cutoff of 570 eV. Its points began at rev-vdW-DF2's, and it had no search of its own for other sites or paths.", "RPBE": "Converged in the same way in the same cell, with a cutoff of 510 eV. Its points began at rev-vdW-DF2's, and it had no search of its own for other sites or paths.", "search": "The learned potential PET-MAD-S v1.6.0, corrected to this case's 15 rev-vdW-DF2 points, proposed the structures. From 6 unlike places it found 2 sites and traced 2 paths between sites. Exchange with the surface's atoms isn't covered. Every energy here is DFT's, but which sites a saddle joins, and the stability of each point in other directions, rest on that corrected potential.", "left_out": "The energies have no zero-point or thermal part, and no spin–orbit coupling. The cell is neutral, and the surface has no defects but those named."}, "known_errors": ["Against 87 measured barriers on flat faces, mostly of metals, r²SCAN+rVV10's median error is 26% (0.08 eV), more often too high than too low, which misses our mark of 20%. Between cases that share an adatom or a substrate and differ by over 0.1 eV, it has the right order in 169 of 186 pairs, with a mean error of 47% of the mean difference. The measurements have errors too, and those of different laboratories sometimes differ severalfold. Only 9 of them aren't on metals (Ge(001), Si(001), TiO2(110), graphene), and there the median error is 31% (0.09 eV), or 26% in PBEsol.", "Against 26 measured adsorption energies of metal atoms, nearly all on metals, r²SCAN+rVV10's median error is 26% (0.53 eV; always guessing the measured median gives 15%), and it binds too strongly in 21. That misses our mark of 10%.", "A harder search from other starts, begun on another potential, was made for 19 random cases of this sort (4 slower ones, on the less symmetric faces above all, had not ended, and may do worse). It changed 1 of 18 barriers by over 0.03 eV (+0.12 eV), and 3 more had a value in only one of the searches. Rearranged structures are only met by chance, and it met one over 0.1 eV below the usual search's lowest in 4 of those cases. In one its lowest site was 0.1 eV (3%) lower.", "Thicker or wider slabs of this sort weren't tried with an adatom."], "meanings": "An adsorption energy is from the clean slab and the free atom, and is negative where the atom binds. A barrier for hopping is the highest saddle on the lowest route that was found from the adatom's lowest site to a copy of it, less that site's energy. A structure counts as rearranged, and not as a site, if an atom of the slab has left its place, or if the adatom lies over 2 Å below where it would touch the slab from above (by covalent radii).", "doubts": ["Some of these results are doubtful; see the notes after them."], "energies_eV": {"barrier for hopping, in the easiest direction": {"rev-vdW-DF2": 0.16, "r²SCAN+rVV10": 0.12, "RPBE": 0.135}, "adsorption energy": {"rev-vdW-DF2": -4.767, "r²SCAN+rVV10": -4.174, "RPBE": -3.961}}, "agreement_between_methods": ["The barrier for hopping spans 0.040 eV among these 3 methods, or 29% of their mean size.", "The adsorption energy spans 0.806 eV among these 3 methods, or 19% of their mean size.", "They agree on the sign of each energy that more than one of them gives."], "rates_per_second": {"about": "At 25, 100, 250 and 400 °C, for crossing one copy of that saddle from the site that its barrier counts from, by transition-state theory with no tunnelling or recrossing. Every method takes rev-vdW-DF2's prefactors, which treat the adatom alone, on a held slab, as a quantum harmonic oscillator. The prefactors haven't been checked against measurements, and an error of 0.1 eV in a barrier changes a rate 49-fold at 25 °C and 5.6-fold at 400 °C.", "hopping, in the easiest direction": {"prefactor": "2.2e12, 2.2e12, 2.2e12, 2.2e12 (from vibrations of 2.7, 2.7 and 6.5 THz at the site, and 3.5 and 6.2 THz across the saddle)", "note": "The barrier is under 3 kT from 250 °C in r²SCAN+rVV10 and RPBE, and from 400 °C in rev-vdW-DF2. The motion is then no longer by separate hops, and the rate is only a scale.", "rev-vdW-DF2": "4.3e9, 1.5e10, 6.2e10, 1.4e11", "r²SCAN+rVV10": "2.0e10, 5.2e10, 1.5e11, 2.7e11", "RPBE": "1.1e10, 3.3e10, 1.1e11, 2.1e11", "fastest_over_slowest": "4.7, 3.5, 2.4, 2"}}, "routes_in_rev-vdW-DF2": {"barrier for hopping, in the easiest direction": "Routes of this height span the whole plane. On the corrected potential one of them has 2 moves, of 1.8 and 1.6 Å, and advances by (2.6, -1.5) Å."}, "sites_and_saddles_in_rev-vdW-DF2": {"lowest site": {"nearest_neighbours_A": "3 Ti at 2.36", "height_over_the_clean_slab's_outermost_atom_A": 1.71, "most_displaced_atom_of_the_slab": "Ti, by 0.08 Å", "adatom's_Bader_charge_e": -0.88, "adatom's_Hirshfeld_moment_muB_along_the_top_layer's": -0.49, "change_in_the_work_function_eV": -0.17, "atoms_around_the_adatom_A": "Co 0.00 0.00 0.00; Ti 0.82 -1.43 -1.69; Ti 0.82 1.43 -1.69; Ti -1.65 0.00 -1.69; N 1.73 0.00 -2.85; N -0.87 -1.50 -2.85; N -0.87 1.50 -2.85; Ti 3.44 0.00 -1.71; Ti -1.72 -2.98 -1.71; Ti -1.72 2.98 -1.71; Ti 0.00 0.00 -4.09"}, "saddle of the hop": {"energy_over_the_lowest_site_eV": 0.16, "nearest_neighbours_A": "2 Ti at 2.26", "height_over_the_clean_slab's_outermost_atom_A": 1.72, "most_displaced_atom_of_the_slab": "Ti, by 0.10 Å", "adatom's_Bader_charge_e": -0.86, "adatom's_Hirshfeld_moment_muB_along_the_top_layer's": -0.88, "change_in_the_work_function_eV": -0.16, "adatom's_rough_share_of_the_motion_along_the_path": 0.98, "atoms_around_the_adatom_A": "Co 0.00 0.00 0.00; Ti -1.20 0.85 -1.73; Ti 1.33 -0.61 -1.73; Ti -1.18 -2.04 -1.67; N -0.36 -0.63 -2.91; Ti 1.33 2.30 -1.66; N 2.23 0.88 -2.84; N -0.36 2.37 -2.84; N -2.97 0.87 -2.84; N 2.24 -2.14 -2.84"}, "other site 1": {"energy_over_the_lowest_site_eV": 0.099, "nearest_neighbours_A": "1 Ti at 2.37, 1 Ti at 2.38, 1 Ti at 2.39", "height_over_the_clean_slab's_outermost_atom_A": 1.71, "most_displaced_atom_of_the_slab": "N, by 0.10 Å", "adatom's_Bader_charge_e": -0.84, "adatom's_Hirshfeld_moment_muB_along_the_top_layer's": -0.88, "change_in_the_work_function_eV": -0.15, "atoms_around_the_adatom_A": "Co 0.00 0.00 0.00; Ti 1.66 -0.01 -1.70; Ti -0.85 1.44 -1.70; Ti -0.85 -1.45 -1.70; N -0.01 -0.01 -2.92; Ti 1.70 2.97 -1.71; Ti 1.70 -2.98 -1.71; Ti -3.45 -0.01 -1.71; N 2.57 1.50 -2.82; N 2.57 -1.51 -2.82; N -0.01 2.99 -2.82; N -0.01 -3.00 -2.82; N -2.61 1.48 -2.82; N -2.61 -1.50 -2.82"}}, "clean_surface": {"work_function_eV": {"rev-vdW-DF2": 4.71, "r²SCAN+rVV10": 4.57, "RPBE": 4.34}, "top_layer's_d_band_centre_from_the_Fermi_level_eV": {"rev-vdW-DF2": {"Ti": 1.06}}, "largest_Hirshfeld_moment_of_an_atom_muB": {"rev-vdW-DF2": 0.62, "r²SCAN+rVV10": 0.79, "RPBE": 0.7}}, "free_atom": {"moment_muB": {"rev-vdW-DF2": 3.0, "r²SCAN+rVV10": 3.0, "RPBE": 3.0}}, "notes_on_the_results": {"doubts": ["For the lowest site, the program warned in rev-vdW-DF2 that it couldn't confirm the electronic state as the lowest.", "The methods give the adatom unlike spins at its lowest site, with 0.5 μB in rev-vdW-DF2, 1.9 μB in r²SCAN+rVV10 and 1.2 μB in RPBE."]}, "run_times": ["r²SCAN+rVV10 relaxation of a clean slab (96 atoms): 1,383 s on 16 vCPUs (AMD EPYC).", "rev-vdW-DF2 relaxation of a clean slab, 2 runs (96 atoms): 55 to 459 s each on 16 vCPUs (AMD EPYC).", "search for sites and paths on the learned potential PET-MAD-S v1.6.0 (97 atoms): 139 s on 8 vCPUs (AMD EPYC).", "rev-vdW-DF2 single points that steer the search in the DFT code, 2 runs (97 atoms): 415 to 732 s each on 16 vCPUs (AMD EPYC).", "search for sites and paths on the learned potential PET-MAD-S v1.6.0, corrected to the DFT points so far, 4 runs (97 atoms): 84 to 206 s each on 8 vCPUs (AMD EPYC, Intel Xeon).", "rev-vdW-DF2 points that settle a minimum, and its search for lower states, in the DFT code, 2 runs (97 atoms): 895 to 922 s each on 16 vCPUs (AMD EPYC).", "rev-vdW-DF2 points that settle a saddle, and its search for lower states, in the DFT code (97 atoms): 1,322 s on 16 vCPUs (AMD EPYC).", "rev-vdW-DF2 single point of a clean slab, with the search for lower states, in the DFT code (96 atoms): 538 s on 16 vCPUs (AMD EPYC).", "rev-vdW-DF2 states of a free atom in the DFT code (1 atoms): 67 s on 8 vCPUs (AMD EPYC).", "rev-vdW-DF2 single points for the adatom's vibrations in the DFT code, 2 runs (97 atoms): 433 to 439 s each on 16 vCPUs (AMD EPYC).", "r²SCAN+rVV10 single point of a clean slab, with the search for lower states, in the DFT code (96 atoms): 1,180 s on 16 vCPUs (AMD EPYC).", "r²SCAN+rVV10 states of a free atom in the DFT code (1 atoms): 275 s on 8 vCPUs (AMD EPYC).", "r²SCAN+rVV10 points that settle a minimum, and its search for lower states, in the DFT code, 2 runs (97 atoms): 1,266 to 1,453 s each on 32 vCPUs (AMD EPYC).", "r²SCAN+rVV10 points that settle a saddle, and its search for lower states, in the DFT code (97 atoms): 1,552 s on 32 vCPUs (AMD EPYC).", "RPBE relaxation of a clean slab, 2 runs (96 atoms): 45 to 466 s each on 16 vCPUs (AMD EPYC).", "RPBE single point of a clean slab, with the search for lower states, in the DFT code (96 atoms): 516 s on 16 vCPUs (AMD EPYC).", "RPBE states of a free atom in the DFT code (1 atoms): 26 s on 8 vCPUs (AMD EPYC).", "RPBE points that settle a minimum, and its search for lower states, in the DFT code, 2 runs (97 atoms): 819 to 1,256 s each on 16 vCPUs (AMD EPYC).", "RPBE points that settle a saddle, and its search for lower states, in the DFT code (97 atoms): 904 s on 16 vCPUs (AMD EPYC)."]}